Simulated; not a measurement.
{"formula": "Zr3Ag2Zn4", "space_group": "P-3m1", "property": "plasma frequency and Fermi velocity", "method": {"name": "r²SCAN", "program": "The DFT code and BoltzTraP2 26.3.1", "known_error": "In our tests on 28 metals, its plasma frequencies missed the measured ones by 13% in the median and were mostly too high, most of all in the magnets Fe and FeSn, at 1.7 and 2.6 times the measured."}, "notes": ["BoltzTraP2 interpolated the bands from 168 irreducible k-points. The sums over the Fermi surface are at 300 K, without spin–orbit coupling. The plasma frequency is Drude's, unscreened. All electrons are taken to have one mean free path λ, which isn't calculated. Correlations that make electrons heavier are left out."], "values": {"plasma_frequency_eV": 2.85, "rms_fermi_velocity_1e5_m_per_s": 4.18, "resistivity_times_mean_free_path_1e-16_ohm_m2": 26.9, "lowest_plasma_frequency_eV": 2.83, "highest_plasma_frequency_eV": 2.86, "resistivity_times_mean_free_path_along_best_axis_1e-16_ohm_m2": 24.3, "resistivity_times_mean_free_path_along_worst_axis_1e-16_ohm_m2": 28.4}, "structure": {"cell": {"a": 4.618, "c": 8.533}, "sites": [["Zr", "1a", 0, 0, 0], ["Zr", "2d", "1/3", "2/3", 0.2319], ["Ag", "2d", "1/3", "2/3", 0.5748], ["Zn", "2c", 0, 0, 0.3505], ["Zn", "2d", "1/3", "2/3", 0.891]], "relaxed_in": "r²SCAN", "starting_structure": "a calculated one from the Alexandria database"}, "ground_state": {"method": "r²SCAN", "program": "dft", "energy_above_hull_meV_per_atom": 100, "magnetic_order": "none"}, "notes_on_the_results": {"notes": ["The plasma frequency is 2.86 eV in the ab plane and 2.83 along c, with a root mean square of 2.85. On their own k-mesh, these sums have 0.31 states per eV and atom at the Fermi level.", "The resistivity times λ is 28.4 × 10⁻¹⁶ Ω m² in the ab plane and 24.3 along c, with a harmonic mean of 26.9."]}, "run_times": {"this_property": ["r²SCAN single point with band energies (9 atoms, 375 k-points, bands at 69 k-points): 18 s on 4 vCPUs (Intel Xeon).", "r²SCAN single point with band energies, 2 runs (9 atoms, 375 k-points): 9 s (bands at 168 k-points) and 15 s (bands at 320 k-points) on 16 vCPUs (AMD EPYC).", "BoltzTraP2, band interpolation and Boltzmann transport, 2 runs (9 atoms, 6 bands): 3 s (69 irreducible k-points) and 3 s (168 irreducible k-points) on 4 vCPUs (AMD EPYC).", "Together these used 8.0 vCPU-minutes."]}}